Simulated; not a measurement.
{"formula": "YCu5Al7", "space_group": "Imm2", "property": "plasma frequency and Fermi velocity", "method": {"name": "r²SCAN", "program": "The DFT code and BoltzTraP2 26.3.1", "known_error": "In our tests on 28 metals, its plasma frequencies missed the measured ones by 13% in the median and were mostly too high, most of all in the magnets Fe and FeSn, at 1.7 and 2.6 times the measured."}, "notes": ["BoltzTraP2 interpolated the bands from 1245 irreducible k-points. The sums over the Fermi surface are at 300 K, without spin–orbit coupling. The plasma frequency is Drude's, unscreened. All electrons are taken to have one mean free path λ, which isn't calculated. Correlations that make electrons heavier are left out."], "structure": {"cell": {"a": 5.074, "b": 8.678, "c": 8.626}, "sites": [["Y", "2a", 0, 0, 0], ["Cu", "2b", 0, 0.5, 0.2732], ["Cu", "8e", 0.2486, 0.2526, 0.7475], ["Al", "2a", 0, 0, 0.3501], ["Al", "2a", 0, 0, 0.655], ["Al", "2b", 0, 0.5, 0.7265], ["Al", "4d", 0, 0.2899, 0.4924], ["Al", "4d", 0, 0.3481, 0.0074]], "relaxed_in": "r²SCAN", "starting_structure": "a calculated one from the Materials Project"}, "values": {"plasma_frequency_eV": 4.65, "rms_fermi_velocity_1e5_m_per_s": 7.27, "resistivity_times_mean_free_path_1e-16_ohm_m2": 17.6, "lowest_plasma_frequency_eV": 4.03, "highest_plasma_frequency_eV": 5.38, "resistivity_times_mean_free_path_along_best_axis_1e-16_ohm_m2": 13.7, "resistivity_times_mean_free_path_along_worst_axis_1e-16_ohm_m2": 23.5}, "ground_state": {"method": "r²SCAN", "program": "dft", "energy_above_hull_meV_per_atom": 0, "magnetic_order": "none"}, "notes_on_the_results": {"notes": ["The plasma frequency is 5.38 eV along a, 4.43 along b and 4.03 along c, with a root mean square of 4.65. On their own k-mesh, these sums have 0.23 states per eV and atom at the Fermi level.", "The resistivity times λ is 13.7 × 10⁻¹⁶ Ω m² along a, 18.3 along b and 23.5 along c, with a harmonic mean of 17.6."]}, "run_times": {"this_property": ["r²SCAN single point with band energies, 8 runs (13 atoms, 256 k-points): from 11 s (bands at 72 k-points) to 35 s (bands at 622 k-points) on 16 vCPUs (AMD EPYC), summing to 3.3 min.", "BoltzTraP2, band interpolation and Boltzmann transport, 4 runs (13 atoms, 5 bands): from 7 s (72 irreducible k-points) to 12 s (1,245 irreducible k-points) on 4 vCPUs (Intel Xeon), summing to 35 s.", "Together these used 55 vCPU-minutes."]}}